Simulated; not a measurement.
{"formula": "NaSr4B3N6", "space_group": "Im-3m", "property": "relaxed structure and formation energy", "method": {"name": "r²SCAN", "program": "dft", "known_error": "On compounds other than oxides and halides in our tests, it missed measured formation enthalpies by 0.06 eV per atom and volumes by 1.6% on average. Its competing phases and elements may have used any of our builds. Put on one zero, their energies agreed within 0.13 meV per atom in nine of ten, but about one magnetic run in fifty ended in another state."}, "notes": ["A learned potential took the relaxation's first steps, and DFT finished it. No distortion of lower symmetry was looked for, except any that an order of spins or orbitals brings, so the crystal may be unstable against one.", "The hull is built from a list of measured and predicted phases of these elements, in the same method. Most of those were relaxed by a learned potential and then loosely by DFT, which in a few left the potential's cell as it was.", "The formation energy is relative to bcc Na, fcc Sr (ferromagnetic in r²SCAN, unlike the real metal; the moments lower that metal by about 8 meV per Sr atom), α-rhombohedral B and N₂ molecules.", "Our list of phases has no other structure of this formula, so none was compared.", "The gap in r²SCAN is typically 20 to 30% too narrow, by our tests."], "values": {"formation_energy_eV_per_atom": -1.256, "energy_above_hull_meV_per_atom": 0, "cohesive_energy_eV_per_atom": 5.22, "band_gap_eV": 2.48, "gap_is_direct": false, "least_direct_gap_eV": 3.32, "density_g_per_cm3": 3.8, "volume_Å3_per_atom": 15.28, "magnetic_order": "none", "dimensions_of_bonding": 3, "is_polar": false, "nearest_neighbours_Å": {"B–N": 1.34, "Na–N": 2.43, "Sr–N": 2.72}, "neighbours": {"Na": "6 N at 2.43 Å [NaN₆ octahedron]", "Sr": "6 N at 2.72 Å [SrN₆ octahedron, angles 78 to 102°]", "B": "2 N at 1.34 Å (180° apart)", "N": "1 B at 1.34 Å, 1 Na at 2.43 Å and 4 Sr at 2.72 Å"}, "shortest_distances_of_other_pairs_Å": {"Na–Sr": 3.26, "Sr–Sr": 3.77}, "lowest_mixture_of_other_formulas": [{"formula": "Sr3B2N4", "space_group": "P2_12_12_1", "share_of_atoms": 0.857, "formation_energy_eV_per_atom": -1.288, "structure_is_from": "OQMD"}, {"formula": "Na3BN2", "space_group": "P2_1/c", "share_of_atoms": 0.143, "formation_energy_eV_per_atom": -0.646, "structure_is_from": "the Materials Project"}], "energy_above_that_mixture_meV_per_atom": -60}, "measured": ["Measured at an unlisted temperature: a = 7.568 Å (Somer et al., Zeitschrift für Kristallographie - New Crystal Structures 215, 209, 2000; COD 8103450). The relaxed volume is 1.3% smaller. In the measured cell, the relaxed fractional coordinates put every atom within 0.03 Å of its measured place.", "Measured: density 3.754 g/cm³ (cubic, calculated from X-ray cell).", "Measured: volume 15.48 Å³/atom (diffraction)."], "structure": {"cell": {"a": 7.536}, "sites": [["Na", "2a", 0, 0, 0], ["Sr", "8c", 0.25, 0.25, 0.25], ["B", "6b", 0, 0.5, 0.5], ["N", "12e", 0.3222, 0, 0]], "relaxed_in": "r²SCAN", "before_relaxation": {"source": "a measured one from the Crystallography Open Database", "space_group": "Im-3m", "cell": {"a": 7.568}, "sites": [["Na", "2a", 0, 0, 0], ["Sr", "8c", 0.25, 0.25, 0.25], ["B", "6b", 0, 0.5, 0.5], ["N", "12e", 0.325, 0, 0]]}}, "notes_on_the_results": {"notes": ["Through its 6 N, Na shares faces with 8 Sr. Through its 6 N, Sr shares faces with 2 Na, edges with 6 Sr, and corners with 6 Sr (Sr–N–Sr 157°). That count leaves out B.", "The relaxed crystal is itself among the listed phases, one from the Materials Project, and the Materials Project or the COD lists a sample in its space group.", "No moments survive from a start with parallel spins.", "The band gap is indirect, from H to Γ. The least direct gap lies at Γ."]}, "run_times": {"relaxation_and_ground_state": ["r²SCAN single point, 2 runs (14 atoms): 5 s (4×4×4 k-mesh, spin-polarised) and 6 s (6×6×6 k-mesh) on 4 vCPUs (AMD EPYC).", "r²SCAN relaxation (14 atoms, 4×4×4 k-mesh, 5 steps): 13 s on 4 vCPUs (AMD EPYC).", "r²SCAN single point with band energies, 3 runs (14 atoms, 4×4×4 k-mesh): from 5 s (bands at 11 k-points) to 6 s (bands at 32 k-points) on 4 vCPUs (AMD EPYC), summing to 16 s.", "Together these used 2.7 vCPU-minutes."]}}